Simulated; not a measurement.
{"formula": "Na3MnCr2Se6", "space_group": "C2/m", "property": "magnetic ground state among collinear orders", "method": {"name": "r²SCAN", "program": "dft", "known_error": "On metals of V to Ni other than oxides and halides in our tests, it told rightly whether a magnet has a net moment or is an antiferromagnet in 82 of 96, made strong magnets' net moments 14% too large on average, and gave moments to 13 of 22 that have no magnetic order. Its competing phases and elements may have used any of our builds. Put on one zero, their energies agreed within 0.13 meV per atom in nine of ten, but about one magnetic run in fifty ended in another state."}, "notes": ["The moments are spins alone, and a site's is that within a sphere whose radius is about 0.4 of its atom's shortest bond.", "A label such as Se1 counts that element's sites, in the structure's order.", "The polarisation is averaged over about 0.1 eV.", "Without a U, r²SCAN can turn an insulating sulfide or selenide with moments into a metal, as r²SCAN did GaV₄S₈ in our tests, though most such metals had no gap in HSE06 either.", "r²SCAN can give a metal moments that are too large, or that the real one lacks, and can choose the wrong order."], "caution": "Some of these results are doubtful; see the notes after them.", "values": {"magnetic_order": "ferromagnetic", "kind_of_order_is_decided_in_this_method": false, "net_moment_μB_per_formula_unit": 10.0, "magnetisation_T": 0.46, "site_moments_μB": {"Mn": 3.97, "Cr": 2.97, "Se1": -0.05, "Se2": -0.12}, "spin_polarisation_at_fermi_level_percent": 100, "whole_band_gap_of_the_insulating_spin_eV": 1.8, "list_of_orders": [{"order": "parallel spins", "energy_meV_per_magnetic_atom": 0}, {"order": "spins opposed in none of the Cr–Cr pairs at 3.74 Å, none of the Cr–Mn pairs at 3.77 Å, all at 7.11 Å and all of the Mn–Mn pairs at 7.15 Å", "energy_meV_per_magnetic_atom": 6.3}, {"order": "spins opposed in half of the Cr–Cr pairs at 3.74 Å, half of the Cr–Mn pairs at 3.77 Å, 1/4 at 7.11 Å and none of the Mn–Mn pairs at 7.15 Å", "energy_meV_per_magnetic_atom": 19.1}, {"order": "spins opposed in all of the Cr–Cr pairs at 3.74 Å, all of the Cr–Mn pairs at 3.77 Å, half at 7.11 Å and all of the Mn–Mn pairs at 7.15 Å", "energy_meV_per_magnetic_atom": 34}, {"order": "Cr opposed to Mn (spins opposed in none of the Cr–Cr pairs at 3.74 Å, all of the Cr–Mn pairs at 3.77 Å, all at 7.11 Å and none of the Mn–Mn pairs at 7.15 Å)", "energy_meV_per_magnetic_atom": 35}]}, "structure": {"cell": {"a": 6.58, "b": 11.271, "c": 7.146, "beta": 108.32}, "sites": [["Na", "2a", 0, 0, 0], ["Na", "4g", 0, 0.336, 0], ["Mn", "2d", 0, 0.5, 0.5], ["Cr", "4h", 0, 0.1658, 0.5], ["Se", "4i", 0.2246, 0, 0.7104], ["Se", "8j", 0.2356, 0.3325, 0.7007]], "relaxed_in": "r²SCAN", "starting_structure": "a calculated one from the Alexandria database"}, "ground_state": {"method": "r²SCAN", "program": "dft", "energy_above_hull_meV_per_atom": 9}, "notes_on_the_results": {"notes": ["By their coarse meshes of k-points, the list's energies can be several meV off.", "The magnetic order is undecided, since the lowest states are too close to rank with confidence. One of them has opposed spins and no net moment, and the values are for another.", "This is the lowest state found from 14 collinear starts. The list's distances and energies, per Mn or Cr atom, are from rougher runs with fewer k-points, on the structure relaxed from parallel spins. With the two compared states relaxed and with the full k-points, the best other state lies 3.7 meV per Mn or Cr atom higher. The list leaves out further states, from +25 up.", "The ground state's Fermi level lies about 0.5 eV below a gap of about 0.5 eV, with 1 hole between them for every 12 atoms. It is a half-metal, with its gap in the minority spin."]}}